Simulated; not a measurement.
{"formula": "K3NdBi2Se6", "space_group": "C2/m", "property": "orbital make-up of the electronic states", "method": {"name": "r²SCAN+rVV10, with Löwdin's projections of the states", "program": "our DFT code", "known_error": "In our tests on 61 crystals, our DFT code and VASP agreed within 0.05 eV on a centre and 1 point on a share nine times in ten, but another choice of orbitals often changes a share by 10 to 60% of itself, and typically moves a centre by 0.1 eV, or by 0.3 for an early metal's d and 0.7 for a metal's p."}, "notes": ["Our DFT code projects the states on free atoms' orbitals, made orthogonal by Löwdin's method, and our own script averages over energy, so counts and shares are approximate.", "A shell's centre is the mean energy of the middle 80% of its filled states, over all its element's atoms, and its marks are the means around their 10% and 90% points. Its count includes its share of the bonds, so a formally empty shell has one too.", "Energies are from the valence-band top, and states are counted down to −17 eV. A shell may have gaps between its marks, so its centre is a mean and needn't be a level. Weight in a distant band can pull a mark far out, and the centre too.", "The shares of the highest filled and the lowest empty state are means over any states that are degenerate with them. Those within 0.3 eV can differ, since a flatter band nearby can outweigh that state.", "The rest of the states lies in shells that aren't named, such as most elements' outer s, or in no orbital, as between the atoms. Most metals' empty p shells aren't projected on, so their neighbours' counts and shares take in part of that weight.", "The d shell of Nd is wide enough to take in part of the neighbours' states, so its weight in the filled states can be too high.", "These states are calculated without spin–orbit coupling, which would split Bi 6p and Se 4p.", "The remaining notes are on the crystal's structure and ground state.", "Nd is calculated as trivalent, with its 4f electrons held in the core, so their moment and levels are left out. Its PAW file is pslibrary's, regenerated with an added f projector that was set by agreement with VASP.", "Without spin–orbit coupling, the gap in r²SCAN+rVV10 of a compound of Pb, Bi or Po can be far wider than the real one, as it is in PbTe and Bi₂Te₃.", "With spin–orbit coupling a gap in r²SCAN+rVV10 is usually too narrow, so it needn't be nearer the real one than the gap without.", "The ground state's values with spin–orbit coupling are our DFT code's without it, plus the changes that VASP finds in r²SCAN, since our DFT code can't add it with our PAW files that hold 4f electrons in the core."], "caution": "The crystal's structure or ground state is in some doubt; see the notes after the results.", "structure": {"cell": {"a": 7.417, "b": 12.848, "c": 7.985, "beta": 108.03}, "sites": [["K", "2a", 0, 0, 0], ["K", "4g", 0, 0.3325, 0], ["Nd", "2d", 0, 0.5, 0.5], ["Bi", "4h", 0, 0.1666, 0.5], ["Se", "4i", 0.2368, 0, 0.7154], ["Se", "8j", 0.239, 0.3325, 0.715]], "relaxed_in": "r²SCAN+rVV10", "starting_structure": "a calculated one from the Alexandria database"}, "values": {"filled_shells": {"K 3p": {"electrons_per_atom": 6.0, "centre_eV": -13.14, "lower_mark_eV": -13.3, "upper_mark_eV": -12.8}, "Nd 5d": {"electrons_per_atom": 1.8, "centre_eV": null, "lower_mark_eV": null, "upper_mark_eV": -0.6}, "Bi 6s": {"electrons_per_atom": 2.0, "centre_eV": -9.68, "lower_mark_eV": -12.7, "upper_mark_eV": -3.1}, "Bi 6p": {"electrons_per_atom": 2.2, "centre_eV": null, "lower_mark_eV": null, "upper_mark_eV": -2.0}, "Se 4p": {"electrons_per_atom": 4.8, "centre_eV": -1.42, "lower_mark_eV": -3.2, "upper_mark_eV": -0.4}}, "shares_within_0.3_eV_of_the_valence_band_top_percent": {"Se 4p": 84, "Bi 6s": 10, "Nd 5d": 3, "Bi 6p": 1, "the rest": 2}, "shares_within_0.3_eV_of_the_conduction_band_bottom_percent": {"Bi 6p": 56, "Se 4p": 21, "Nd 5d": 1, "the rest": 21}, "shares_of_the_highest_filled_state_percent": {"Se 4p": 86, "Bi 6s": 12, "the rest": 2}, "shares_of_the_lowest_empty_state_percent": {"Bi 6p": 54, "Se 4p": 19, "the rest": 27}}, "ground_state": {"method": "r²SCAN+rVV10", "program": "our DFT code", "energy_above_hull_meV_per_atom": 0, "magnetic_order_without_4f_moments": "none"}, "notes_on_the_results": {"notes": ["Part of Nd 5d lies far down, among the s bands, which pull its lower mark down to −10.5 eV, and can pull its centre too, which comes out at −2.48 eV, so neither is given as a value.", "Part of Bi 6p lies far down, among the s bands, which pull its lower mark down to −9.7 eV, and can pull its centre too, which comes out at −3.34 eV, so neither is given as a value.", "The highest energy at which K 3p holds most of the states is −12.92 eV, with no empty range between that and the next filled states.", "The remaining notes are on the crystal's structure and ground state.", "The ground state's band edges weren't searched for again with spin–orbit coupling, so its gap with that may be too wide."]}, "run_times": {"this_property": ["Our DFT code, r²SCAN+rVV10 single point with density of states (12 atoms, 4×4×4 k-mesh, 648-point k-mesh for the density of states): 78 s on 16 vCPUs (Intel Xeon)."]}}